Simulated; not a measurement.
{"formula": "Co3TiO8", "space_group": "P6_3mc", "property": "relaxed structure and formation energy", "method": {"name": "r²SCAN+U (U = 2.3 eV on Co and 1.4 eV on Ti)", "program": "dft", "known_error": "On oxides and halides with a U in our tests, it missed measured formation enthalpies by 0.03 eV per atom and volumes by 1% on average. Its competing phases and elements may have used any of our builds. Put on one zero, their energies agreed within 0.13 meV per atom in nine of ten, but about one magnetic run in fifty ended in another state."}, "notes": ["A learned potential took the relaxation's first steps, and DFT finished it. No distortion of lower symmetry was looked for, except any that an order of spins or orbitals brings, so the crystal may be unstable against one.", "The hull is built from a list of measured and predicted phases of these elements, in the same method. Most of those were relaxed by a learned potential and then loosely by DFT, which in a few left the potential's cell as it was.", "The energies of the metals with a U, and of O₂, F₂ and Cl₂, each have a shift that is fitted to measured formation enthalpies.", "A label such as O1 counts that element's sites, in the structure's order.", "The formation energy is relative to Co's fitted energy, Ti's fitted energy and O₂'s fitted energy.", "The relaxed crystal is itself among the listed phases, one from the Materials Project.", "Its gap is called direct or indirect in the zone of the magnetic cell, which is twice as large as the crystal's primitive cell and folds its bands.", "In our tests on oxides, the gap in r²SCAN with a U missed measured ones by 0.5 eV on average, and was about as often too wide as too narrow.", "r²SCAN+U can choose the wrong magnetic order, or give one to a crystal that really has none."], "caution": "Some of these results are doubtful; see the notes after them.", "structure": {"cell": {"a": 5.58, "c": 8.843}, "sites": [["Co", "6c", 0.1678, 0.8322, 0], ["Ti", "2b", "1/3", "2/3", 0.2814], ["O", "2a", 0, 0, 0.1084], ["O", "2b", "1/3", "2/3", 0.8891], ["O", "6c", 0.1631, 0.8369, 0.3911], ["O", "6c", 0.4816, 0.5184, 0.1181]], "relaxed_in": "r²SCAN+U (U = 2.3 eV on Co and 1.4 eV on Ti)", "before_relaxation": {"source": "a calculated one from the Materials Project", "space_group": "P6_3mc", "cell": {"a": 5.632, "c": 8.942}, "sites": [["Co", "6c", 0.1678, 0.8322, 0], ["Ti", "2b", "1/3", "2/3", 0.2832], ["O", "2a", 0, 0, 0.1077], ["O", "2b", "1/3", "2/3", 0.8894], ["O", "6c", 0.1635, 0.8365, 0.3899], ["O", "6c", 0.4806, 0.5194, 0.1174]]}}, "values": {"formation_energy_eV_per_atom": -1.413, "energy_above_hull_meV_per_atom": 176, "band_gap_eV": 1.52, "gap_is_direct": false, "least_direct_gap_eV": 1.54, "density_g_per_cm3": 4.91, "volume_Å3_per_atom": 9.94, "magnetic_order": "antiferromagnetic", "kind_of_order_is_decided_in_this_method": true, "net_moment_μB_per_formula_unit": 0.0, "dimensions_of_bonding": 3, "is_polar": true, "nearest_neighbours_Å": {"Co–O": 1.85, "Ti–O": 1.91}, "neighbours": {"Co": "6 O (2 at 1.85, 2 at 1.87 and 2 at 1.88 Å) [CoO₆ octahedron, angles 83 to 97°]", "Ti": "6 O (3 at 1.91 and 3 at 2.03 Å) [TiO₆ octahedron, angles 75 to 96°]", "O1": "3 Co at 1.88 Å", "O2": "3 Co at 1.88 Å", "O3": "2 Co at 1.87 Å and 1 Ti at 1.91 Å", "O4": "2 Co at 1.85 Å (97° apart) and 1 Ti at 2.03 Å"}, "shortest_distances_of_other_pairs_Å": {"Co–Co": 2.77, "Co–Ti": 2.96}, "lowest_mixture_of_other_formulas": [{"formula": "Co3O4", "space_group": "Fd-3m", "share_of_atoms": 0.583, "formation_energy_eV_per_atom": -1.309, "structure_is_from": "the Materials Project"}, {"formula": "TiO2", "space_group": "I4_1/amd", "share_of_atoms": 0.25, "formation_energy_eV_per_atom": -3.301, "structure_is_from": "the Materials Project"}, {"formula": "O2", "share_of_atoms": 0.167}], "energy_above_that_mixture_meV_per_atom": 176}, "notes_on_the_results": {"notes": ["Through its 6 O, Co shares edges with 4 Co and 1 Ti, and corners with 2 Ti. Through its 6 O, Ti shares edges with 3 Co, and corners with 6 Co.", "The TiO₂ in the mixture lies 8 meV per atom below its usual form, which is in space group P4_2/mnm (COD 9001681).", "Learned potentials relaxed some other structures of this formula and put them higher, and DFT didn't calculate them, so one may still be lower. The nearest are in space groups R3m and R-3m, and are estimated to lie about 50 and 50 meV per atom higher.", "Occupations of the d shells' natural orbitals, out of 1 for each spin, with U = 2.3 eV on Co and 1.4 eV on Ti: Co, majority 1.00, 0.99 × 2, 0.54 × 2 and minority 0.99 × 2, 0.49, 0.37, 0.20; Ti, 0.29 × 2, 0.18, 0.14 × 2 in both spins.", "The electrons with a U may settle in several states, and this is the lowest that a search found in this cell."]}, "run_times": {"relaxation_and_ground_state": ["The learned potential PET-OMat, first guess at the structure, which DFT may not use (24 atoms): 9 s on 4 vCPUs (Intel Xeon).", "r²SCAN+U single point, 12 runs: from 10 s (24 atoms, 48 k-points, light settings) to 45 s (48 atoms, 12 k-points, spin-polarised, light settings) on 4 vCPUs, summing to 5.6 min.", "r²SCAN+U single point, 20 runs (spin-polarised): from 10 s (24 atoms, 48 k-points, light settings) to 91 s (48 atoms, 72 k-points, light settings) on 16 vCPUs (AMD EPYC), summing to 9.9 min.", "r²SCAN+U search for the lowest filling of the orbitals, 3 runs (spin-polarised, light settings): from 71 s (48 atoms, 8 k-points) to 5.6 min (24 atoms, 18 k-points) on 4 vCPUs (AMD EPYC), summing to 11 min.", "r²SCAN+U relaxation, 6 runs (spin-polarised): from 15 s (24 atoms, 48 k-points, 7 steps) to 3.0 min (24 atoms, 196 k-points, 12 steps) on 16 vCPUs (AMD EPYC), summing to 8.8 min.", "r²SCAN+U single point with band energies, 3 runs (48 atoms, 120 k-points, spin-polarised): from 67 s (bands at 15 k-points) to 2.0 min (bands at 50 k-points) on 16 vCPUs (AMD EPYC), summing to 4.8 min.", "Together these used 7.4 vCPU-hours."]}}